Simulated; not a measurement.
{"material": "amorphous Si₅₁Al₃₉Zr₁₀ oxynitride with 39% N", "nominal_atomic_percent": {"Al": 15.54, "N": 23.46, "O": 36.7, "Si": 20.32, "Zr": 3.98}, "how_its_cells_were_made": "The learned potential PET-MAD-S 1.6 cooled 6 melts of about 100 atoms (starting temperature 3900 to 4200 K) at 86 to 92 K/ps, with its pressure corrected to DFT's, to 45% of their starting temperature, and then to 300 K in a few ps. VASP, in r²SCAN+rVV10 without spin, then relaxed each glass's atoms and volume at 0 K. Springs kept the hot anions from pairing. So fast a quench leaves more disorder than a real glass has, and the composition may really crystallise or unmix.", "cell": "Number 2 of 6. One cell's values scatter about the glass's.", "atoms_in_the_cell": {"Al": 15, "N": 23, "O": 36, "Si": 20, "Zr": 4}, "structure": {"method": "A learned potential's quench, last relaxed in r²SCAN+rVV10 by our DFT code.", "cubic_cell_side_angstrom": 10.534, "positions_angstrom": {"Al": [[3.16, 8.39, 6.43], [8.26, 3.57, 7.77], [0.96, 10.36, 9.23], [4.65, 10.29, 2.97], [4.23, 9.0, 10.49], [4.5, 7.16, 3.71], [2.25, 4.99, 10.12], [7.62, 6.86, 6.77], [10.22, 6.35, 5.41], [5.81, 4.13, 6.42], [5.97, 9.46, 5.34], [7.31, 7.94, 9.86], [4.29, 3.1, 0.7], [9.39, 0.27, 4.83], [0.65, 3.23, 6.72]], "N": [[2.81, 3.17, 9.62], [5.61, 5.7, 3.15], [0.59, 8.01, 5.6], [9.12, 9.33, 3.72], [9.57, 10.18, 6.6], [2.3, 4.03, 7.01], [0.71, 8.78, 8.42], [2.51, 8.14, 10.45], [7.91, 9.41, 0.19], [7.03, 4.22, 0.26], [1.51, 5.02, 1.26], [9.38, 7.12, 7.29], [1.11, 6.04, 9.02], [9.54, 2.5, 7.06], [4.02, 4.99, 0.63], [3.26, 6.94, 2.37], [9.17, 4.71, 8.93], [5.75, 7.95, 0.44], [3.09, 7.33, 4.96], [3.3, 4.22, 3.52], [1.2, 8.56, 2.77], [1.09, 1.08, 7.87], [4.94, 9.98, 9.08]], "O": [[6.63, 2.39, 6.58], [3.62, 1.63, 7.38], [1.63, 2.02, 5.56], [10.16, 10.35, 1.28], [5.36, 3.12, 2.13], [5.84, 0.57, 4.67], [0.42, 2.71, 0.4], [7.98, 6.53, 0.03], [1.04, 5.98, 4.23], [5.92, 3.32, 4.61], [7.4, 2.37, 8.89], [6.1, 10.36, 1.99], [2.67, 10.04, 6.15], [9.69, 0.46, 9.32], [8.11, 1.57, 0.69], [7.29, 7.89, 2.57], [7.29, 5.03, 6.88], [3.45, 0.82, 3.59], [0.36, 0.53, 3.73], [4.93, 8.6, 6.54], [4.68, 5.3, 5.84], [9.41, 4.69, 1.22], [0.4, 3.24, 2.98], [1.97, 0.53, 10.4], [2.82, 2.32, 1.46], [5.08, 8.82, 3.92], [7.25, 8.13, 5.37], [6.51, 10.33, 7.09], [6.76, 7.84, 8.16], [8.24, 1.58, 4.56], [4.94, 3.58, 7.95], [10.49, 4.98, 6.57], [8.83, 6.52, 4.38], [5.46, 2.02, 10.32], [3.64, 9.49, 1.64], [3.05, 7.54, 7.93]], "Si": [[8.51, 5.0, 10.46], [9.92, 0.97, 7.62], [2.95, 5.3, 2.05], [5.07, 4.09, 3.37], [2.49, 8.25, 1.63], [1.54, 7.61, 4.24], [8.92, 0.21, 0.27], [10.22, 5.76, 8.12], [6.74, 1.87, 5.0], [3.33, 3.22, 8.0], [8.19, 7.94, 3.94], [10.47, 9.75, 2.79], [0.26, 3.94, 1.55], [6.77, 9.02, 1.44], [5.7, 9.13, 7.88], [1.82, 7.61, 8.99], [1.9, 2.11, 0.1], [2.25, 0.92, 6.67], [10.33, 8.64, 6.97], [7.03, 2.57, 10.52]], "Zr": [[5.63, 1.37, 8.25], [2.8, 5.22, 5.39], [5.89, 5.87, 1.13], [1.97, 2.04, 3.48]]}}, "density": {"method": "The volume that VASP's r²SCAN+rVV10 gave after the learned potential's quench.", "known_error": "It was 4% from the measured density (root mean square) in 45 oxide glasses and dense films.", "g_per_cm3": 3.17}, "thermal_conductivity": {"method": "Calculated by the harmonic theory of Allen and Feldman, in r²SCAN+rVV10 without spin, by our plane-wave PAW DFT code. That relaxed the cell's atoms again at its volume, to 0.003 eV/Å, and found its force constants by perturbation theory, at 500 eV and Γ. They were interpolated to 4×4×4 wavevectors, with the long-ranged forces of the Born charges. A mode's diffusivity sums its couplings to the others by the heat flux, and we gave that sum's delta function a Gaussian's standard deviation of 1.6 meV, which is four spacings of the lower half of the modes. The modes have Bose–Einstein statistics, and the structure is frozen at every temperature. Anharmonicity, the long free paths of sound waves, any electrons' heat and a film's interfaces are left out.", "known_error": "It usually reads low, and it failed its check on films. For about 55 bulk oxide glasses at room temperature, it gave a median 0.8 of the measured value, and 0.65 to 1.1 for eight in ten. About a quarter of those were measured as diffusivities, which we multiplied by our own heat capacities. For 19 oxide and nitride films the median was 0.8 too, but that range was 0.5 to 1.6, and it predicted the changes between one laboratory's films no better than assuming none. In–Zn and In–Ga–Zn oxides read 0.45 to 0.75, and no oxide of Hf or Zr could be checked. Other temperatures are nearly unchecked, and the cold values can be much lower still, as Si₃N₄'s was at 100 K.", "at_300_k_w_per_m_k": 1.09, "along_x_y_and_z_at_300_k_w_per_m_k": [1.05, 1.07, 1.13], "by_temperature_w_per_m_k": {"100 K": 0.456, "150 K": 0.688, "200 K": 0.861, "250 K": 0.99, "300 K": 1.09, "400 K": 1.22, "500 K": 1.3, "600 K": 1.35}}, "dielectric_response": {"method": "Perturbation theory in r²SCAN+rVV10 by our DFT code, on a shifted 2×2×2 mesh, with the ions' part from the harmonic modes at Γ. One soft mode can dominate that part in a cell.", "known_error": "These weren't themselves checked against measurements. In 356 oxide cells both constants were a median 2% above those of a method in VASP, whose static constant erred by about 25% against measured oxides. That one was 1.6 to 1.8 times too high for five of nine films with much La or Zr, and only 0.4 to 0.6 of the four highest measured constants, those of Nb₂O₅, SrTa₂O₆, LaLuO₃ and a bismuth borate.", "electronic_dielectric_constant": 3.37, "static_dielectric_constant": 8.67, "mean_born_charges_e": {"Al": 2.83, "N": -2.32, "O": -1.94, "Si": 3.17, "Zr": 4.35}}, "run_times": ["r²SCAN+rVV10 relaxation, perturbation theory with a field and Allen–Feldman sums in our DFT code (98 atoms): 320 s on 16 vCPUs (AMD EPYC)."]}